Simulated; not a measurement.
{"formula": "Sr6TaO8", "space_group": "Fm-3m", "property": "vacancy", "of": {"defect": "O vacancy", "site": ["O", "24e", 0.1972, 0, 0], "charge": 0}, "method": {"name": "r²SCAN supercell, relaxed in a fixed cell", "program": "dft", "known_error": "In 25 pure metals the vacancy's energy was 0.3 eV from the measured one on average and up to 1.1 eV off, and O's in twelve oxides 0.8 eV and up to 1.9; no alloy or metallic compound was checked, and of magnetic compounds only two oxides, whose O vacancies were 0.3 and 0.9 eV too high."}, "notes": ["It is in a ferromagnetic supercell of 60 atoms that repeats every 10.2 Å.", "In the compound the chemical potential of O is at most its element's, and wherever it is lower, the vacancy costs less by as much.", "An element's sites are numbered in the order in which the structure lists them.", "The values leave out spin–orbit coupling.", "The remaining notes are on the crystal's structure and ground state.", "Without a U, r²SCAN can turn an insulating oxide or halide with moments into a metal.", "r²SCAN can give a metal moments that are too large, or that the real one lacks, and can choose the wrong order."], "caution": "The crystal's structure or ground state is in some doubt; see the notes after the results.", "values": {"formation_energy_with_its_atom_put_in_its_element_eV": 6.55, "the_same_with_no_atom_moved_eV": 6.75, "element_as": "O₂ molecules", "change_of_net_moment_muB": -1.1}, "structure": {"cell": {"a": 10.187}, "sites": [["Sr", "24d", 0, 0.25, 0.25], ["Ta", "4a", 0, 0, 0], ["O", "8c", 0.25, 0.25, 0.25], ["O", "24e", 0.1972, 0, 0]], "relaxed_in": "r²SCAN", "starting_structure": "a calculated one from the Alexandria database"}, "ground_state": {"method": "r²SCAN", "program": "dft", "energy_above_hull_meV_per_atom": 63, "magnetic_order": "ferromagnetic", "kind_of_order_is_decided_in_this_method": false}, "notes_on_the_results": {"notes": ["Of the sites that DFT relaxed, the cheapest is O2.", "Relaxing moves the nearest atom, Ta, by 0.12 Å outwards.", "A learned potential (PET-OMat) gave DFT its first guesses, and found no other low minimum by pushing the atoms around this vacancy. Also relaxed: O1, 0.61 eV higher (its largest move is Sr's 0.05 Å). That comparison is only on the relaxation's coarser k-points.", "The remaining notes are on the crystal's structure and ground state.", "The magnetic order is undecided, since a rougher run with opposed spins, which are slight within the atomic spheres, ended near or below parallel spins and wasn't followed up.", "The ground state's Fermi level lies about 1.1 eV above a gap of about 3.3 eV, with 1 electron between them for every 15 atoms."]}, "run_times": {"this_property": ["The learned potential PET-OMat, relaxations of a supercell with a vacancy (59 atoms, 2 defect positions): 29 s on 16 vCPUs (AMD EPYC).", "r²SCAN relaxation in a fixed cell, 3 runs (3×3×3 k-mesh, spin-polarised): from 36 s (59 atoms, 4 steps) to 83 s (60 atoms, 5 steps) on 16 vCPUs (AMD EPYC), summing to 3.3 min.", "r²SCAN single point, 4 runs (spin-polarised): from 12 s (15 atoms, 8×8×8 k-mesh) to 3.9 min (59 atoms, 128 k-points) on 16 vCPUs (AMD EPYC), summing to 5.6 min.", "r²SCAN single point (15 atoms, 108 k-points, spin-polarised): 11 s on 4 vCPUs (AMD EPYC).", "Together these used 2.5 vCPU-hours.", "Its runs, timed or not, include those on the perfect crystal, but not any shared ones behind its element's energy."]}}